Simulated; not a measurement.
{"formula": "NbMnNiPt", "space_group": "Pmmm", "property": "electric field gradients and quadrupole couplings", "method": {"name": "r²SCAN", "program": "our DFT code", "known_error": "These runs use our DFT code's usual PAW data, as the ground state did."}, "notes": ["The gradients are for atoms at rest. Vzz is the tensor's principal value of largest size. A coupling is the size of eQVzz/h, for the isotope's tabulated quadrupole moment Q (Stone, IAEA, INDC(NDS)-0833, 2021).", "Spin–orbit coupling is left out, which can move the gradients at and beside Pt. In our tests it moved some heavy elements' by next to nothing, and Bi's in Bi₂Se₃ by over half.", "We haven't compared a gradient at Pt with measurement, so the known error doesn't cover it.", "The gradients are those of the magnetic state, whose order, uneven filling of the orbitals or slight distortion can give a site a gradient or an asymmetry that the structure's symmetry forbids. Where it makes a site's atoms differ, the largest is given. An NQR line leaves out the hyperfine field of that order, which would split it.", "The remaining notes are on the crystal's structure and ground state.", "r²SCAN can give a metal moments that are too large, or that the real one lacks, and can choose the wrong order."], "caution": "Some of these results are doubtful; see the notes after them.", "structure": {"cell": {"a": 3.71, "b": 3.846, "c": 3.913}, "sites": [["Nb", "1a", 0, 0, 0], ["Mn", "1f", 0.5, 0.5, 0], ["Ni", "1d", 0.5, 0, 0.5], ["Pt", "1g", 0, 0.5, 0.5]], "relaxed_in": "r²SCAN", "starting_structure": "a calculated one from the Alexandria database"}, "values": {"sites": {"Nb": {"Vzz_1e21_V_per_m2": -1.43, "asymmetry": 0.59, "isotope": "93Nb", "quadrupole_coupling_size_MHz": 11.0, "highest_NQR_line_MHz": 1.79}, "Mn": {"Vzz_1e21_V_per_m2": -1.63, "asymmetry": 0.24, "isotope": "55Mn", "quadrupole_coupling_size_MHz": 13.0, "highest_NQR_line_MHz": 3.85}, "Ni": {"Vzz_1e21_V_per_m2": 1.12, "asymmetry": 0.42, "isotope": "61Ni", "quadrupole_coupling_size_MHz": 4.41, "highest_NQR_line_MHz": 2.27}, "Pt": {"Vzz_1e21_V_per_m2": 5.05, "asymmetry": 0.98}}}, "ground_state": {"method": "r²SCAN", "program": "our DFT code", "energy_above_hull_meV_per_atom": 95, "magnetic_order": "ferrimagnetic"}, "notes_on_the_results": {"notes": ["By Löwdin's projections in our DFT code, Pt's d orbitals hold 8.92 electrons, and dxy + dx²−y² − (dxz + dyz)/2 − dz² is +0.03, with z along the axis of Vzz. These counts move charge from anions to cations, so they compare only between sites with like neighbours, and to about 0.03 electron. A positive imbalance makes Vzz more positive, but uneven p orbitals, which aren't counted, often outweigh it.", "The gradient at Pt is what is left of large parts that cancel.", "The gradient at Ni is less sure than the known error says. In our repeats of gradients over 0.3 × 10²¹ V/m² that passed our other checks, our DFT code's and VASP's sizes differed by over a quarter at 17 of 48 sites of Ni, against 4% of the sites of most other elements.", "At Nb, Mn and Ni, a coarser mesh of k-points may change the gradient by up to a quarter, or by 0.04 × 10²¹ V/m² where it is small.", "Where the asymmetry is near 1, Vzz's sign and axis say little."]}, "run_times": {"this_property": ["Our DFT code, r²SCAN single point with electric field gradients (4 atoms, 17,640 k-points, spin-polarised): 2.2 min on 16 vCPUs (Intel Xeon).", "Our DFT code, r²SCAN single point with electric field gradients on a coarser k-mesh as a check (4 atoms, 6,750 k-points, spin-polarised): 36 s on 16 vCPUs (Intel Xeon).", "Our DFT code, r²SCAN single point (4 atoms, 3,744 k-points, spin-polarised): 51 s on 16 vCPUs (AMD EPYC).", "Together these used 59 vCPU-minutes."]}}